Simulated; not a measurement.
{"formula": "Pu7GeCl12", "space_group": "R-3", "property": "relaxed structure and formation energy", "method": {"name": "r²SCAN+U (U = 1 eV on Pu)", "program": "dft", "known_error": "On 18 oxides and halides of Np and Pu in our tests, each left out of the fit of its elements' energies, it missed measured formation enthalpies by 0.04 eV per atom on average, but, partly against estimated enthalpies, it put some halides 0.05 to 0.27 too low."}, "notes": ["A learned potential took the relaxation's first steps, and DFT finished it. No distortion of lower symmetry was looked for, except any that an order of spins or orbitals brings, so the crystal may be unstable against one.", "The values with spin–orbit coupling rest on a further run, with no atom moved and the spins started along c. All the others leave it out.", "The hull is built from a list of measured and predicted phases of these elements, in the same method. Most of those were relaxed by a learned potential and then loosely by DFT, which in a few left the potential's cell as it was.", "The energies of the metals with a U, and of O₂, F₂ and Cl₂, each have a shift that is fitted to measured formation enthalpies.", "The density takes Pu's mass number as 244.", "The states at the Fermi level are averaged over about 0.1 eV.", "A label such as Pu1 counts that element's sites, in the structure's order.", "The formation energy is relative to Pu's fitted energy, diamond Ge and Cl₂'s fitted energy.", "Our list of phases has no other structure of this formula, so none was compared.", "The moments on plutonium are the spins alone, without the orbital moment, which opposes the spin and is usually as large or larger. The real moments on plutonium, and their order, may be quite different, and in many such metals they vanish. With five 5f electrons plutonium's real moment is about 1 μB at most, and with six it is zero, so a larger spin here doesn't mean a larger real moment.", "Plutonium has no stable isotope, so this crystal is radioactive.", "The formation energy isn't corrected for spin–orbit coupling.", "r²SCAN+U can choose the wrong magnetic order, or give one to a crystal that really has none."], "caution": "Some of these results are doubtful; see the notes after them.", "structure": {"cell": {"a": 14.9, "c": 10.356}, "sites": [["Pu", "3a", 0, 0, 0], ["Pu", "18f", 0.0346, 0.1754, 0.3382], ["Ge", "3b", 0, 0, 0.5], ["Cl", "18f", 0.0267, 0.5739, 0.1581], ["Cl", "18f", 0.0349, 0.1648, 0.8275]], "relaxed_in": "r²SCAN+U (U = 1 eV on Pu)", "before_relaxation": {"source": "a calculated one from the Alexandria database", "left_out_as_compressed": true, "compared_with": "the relaxed cell, which is over 3% larger"}}, "values": {"formation_energy_eV_per_atom": -2.093, "energy_above_hull_meV_per_atom": 0, "band_gap_eV": 0.0, "states_at_fermi_level_per_eV_per_atom": 0.61, "unenhanced_sommerfeld_coefficient_mJ_per_K2_per_mol_of_atoms": 1.44, "density_g_per_cm3": 5.52, "volume_Å3_per_atom": 33.18, "magnetic_order": "ferromagnetic", "kind_of_order_is_decided_in_this_method": true, "net_moment_μB_per_formula_unit": 40.0, "band_gap_with_spin_orbit_eV": 0.0, "states_at_fermi_level_with_spin_orbit_per_eV_per_atom": 0.64, "dimensions_of_bonding": 3, "is_polar": false, "nearest_neighbours_Å": {"Pu–Cl": 2.85, "Pu–Ge": 2.92}, "neighbours": {"Pu1": "6 Cl at 2.87 Å [PuCl₆ octahedron, angles 85 to 95°]", "Pu2": "5 Cl at 2.85 to 2.92 Å and 1 Ge at 2.92 Å", "Ge": "6 Pu at 2.92 Å [octahedron]", "Cl1": "3 Pu (1 at 2.85, 1 at 2.87 and 1 at 2.92 Å)", "Cl2": "3 Pu (1 at 2.86, 1 at 2.87 and 1 at 2.91 Å)"}, "lowest_mixture_of_other_formulas": [{"formula": "Pu2Cl5", "space_group": "C2/c", "share_of_atoms": 0.84, "formation_energy_eV_per_atom": -2.451, "structure_is_from": "OQMD"}, {"formula": "Pu", "share_of_atoms": 0.11}, {"formula": "Ge", "share_of_atoms": 0.05}], "energy_above_that_mixture_meV_per_atom": -34}, "notes_on_the_results": {"notes": ["Through its 6 Cl, Pu1 shares edges with 6 Pu. Through its 5 Cl, Pu2 shares edges with 2 Pu, and corners with 6 Pu (Pu–Cl–Pu 92 to 168°). That count leaves out Ge.", "The lowest calculated mixture of competing phases rests on the fitted energy of Pu, with which that metal's compounds can be off by 1 eV for each of its atoms. Alloys and other metal-rich compounds of Pu are left out in r²SCAN+U, and one of them might lower the mixture.", "Occupations of the f shells' natural orbitals, out of 1 for each spin, with U = 1 eV on Pu: Pu1, majority 1.00, 0.99 × 2, 0.97, 0.93 × 2, 0.03 and minority 0.02 × 3, 0.01 × 2, 0.00 × 2; Pu2, majority 0.99 × 4, 0.98, 0.62, 0.04 and minority 0.02 × 3, 0.01 × 3, 0.00. These 5f orbitals are found without spin–orbit coupling, which would mix them, so the real states are combinations of them.", "The electrons with a U may settle in several states, and this is the lowest that a search found in this cell.", "The crystal comes out as a metal with its U, which suits insulators: a U favours moments, and an order of charges or orbitals that would open a gap can be missed."]}, "run_times": {"relaxation_and_ground_state": ["The learned potential PET-OMat, first guess at the structure, which DFT may not use (20 atoms): 12 s on 4 vCPUs (AMD EPYC).", "r²SCAN+U single point, 4 runs (20 atoms, spin-polarised): from 3.4 min to 7.0 min (both of those: 3×3×3 k-mesh) on 4 vCPUs (Intel Xeon), summing to 20 min.", "r²SCAN+U single point, 12 runs (spin-polarised): from 61 s (20 atoms, 54 k-points, light settings) to 23 min (40 atoms, 3×3×3 k-mesh, light settings) on 16 vCPUs, summing to 1.7 h.", "r²SCAN+U single point, 2 runs (spin-polarised): 28 min (80 atoms, 16 k-points, light settings) and 3.1 h (40 atoms, 80 k-points) on 32 vCPUs (Intel Xeon).", "r²SCAN+U search for the lowest filling of the orbitals, 2 runs (20 atoms, 4 k-points, spin-polarised, light settings): 5.7 to 22 min each on 4 vCPUs (Intel Xeon).", "r²SCAN+U relaxation (20 atoms, 4×4×4 k-mesh, spin-polarised, 7 steps): 8.1 min on 16 vCPUs (Intel Xeon).", "r²SCAN+U single point, with its SCF unconverged (20 atoms, 54 k-points, spin-polarised, light settings): 10 min on 16 vCPUs (Intel Xeon).", "r²SCAN+U single point, with its SCF unconverged (40 atoms, 80 k-points, spin-polarised): 23 min on 32 vCPUs (Intel Xeon).", "r²SCAN+U relaxation, with its SCF unconverged, 2 runs (40 atoms, 80 k-points, spin-polarised): 21 to 40 min each on 32 vCPUs (Intel Xeon).", "r²SCAN+U relaxation, out of memory (40 atoms, 80 k-points, spin-polarised): 6 s on 32 vCPUs (Intel Xeon).", "r²SCAN+U single point with band energies, 3 runs (20 atoms, 160 k-points, spin-polarised): from 4.6 min (bands at 57 k-points) to 6.8 min (bands at 38 k-points) on 16 vCPUs (Intel Xeon), summing to 17 min.", "r²SCAN+U single point with density of states (20 atoms, 28 k-points, 224-point k-mesh for the density of states, spin-polarised): 1.8 min on 16 vCPUs (Intel Xeon).", "r²SCAN+U+SOC single point with density of states (20 atoms, 28 k-points, 224-point k-mesh for the density of states): 70 min on 16 vCPUs (Intel Xeon).", "Together these used 218 vCPU-hours."]}}